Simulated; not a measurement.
{"film": "amorphous In–Ga oxide (In:Ga = 2:1)", "defect": "an oxygen vacancy", "method": "Plane-wave PAW DFT in VASP 6.6.1, with the potentials In_d, Ga_d_GW, Zn, O and H, at 450 eV, in a periodic amorphous cell of about 72 metal atoms, made self-consistent at the one k-point (¼, ¼, ¼). Each run begins with a rough one in PBEsol, which in a charged cell gives a BRMIX warning, as it starts from neutral atoms. Every run is a single point at a structure that r²SCAN relaxed in our DFT code, in a cell that a learned potential had quenched. A defect's structure is a minimum from a search about one site. It needn't be the lowest there, nor its charge the stable one. The cell has one defect for about 100 O, and a uniform background cancels any charge. Its O are matched to the perfect film's by the least movement, which also names any vacant site, and a distance from the defect is from the nearest of that site and its H. The O K edge is the absorption of X-rays by one O's 1s electron, in the dipole approximation, as the mean of three polarisations. The cell is made self-consistent, without spin, with a whole 1s electron or half of one taken from that O and from the cell, in the meta-GGA r²SCAN or LAK. With that density held, the empty levels are found at four special k-points. A line's energy is its level, plus the cost in total energy of the whole hole in the same functional, plus one constant for each method, which puts crystalline ZnO's highest peak at 537.6 eV, the median of seven published spectra, which span 1.1 eV. Lines are Gaussians, 1 eV wide at half height, and there are no vibrations or excitations of a second electron. Everything is for 528 to 548 eV. The edge is where the cross-section first reaches 0.25 Mb, the mean energy is weighted by it, and a peak is a maximum that stands out by 3% of the highest. An initial-state shift is the depth of r²SCAN's 1s level with no hole, less the mean in the perfect cell. For that, the levels of the half of the atoms that lie furthest from the defect are aligned with the perfect cell's. The O is the hydroxyl's, or at a vacancy the one within 4 Å whose level the vacancy changes most, up or down. It's compared with the O at the same site of the perfect film. A film's spectrum would be the mean over all its O. In, Ga and Zn count as bonded to O within 2.65, 2.35 and 2.5 Å, and to H within 2.45, 2.2 and 2.25, and H to O within 1.3.", "film's_making": "The film is modelled by 8 cubic, periodic and stoichiometric cells of 180 atoms, with no surface and no hydrogen of their own. A learned potential cooled each from a melt, at 10 K/ps from 1,900 to 700 K, at no pressure. r²SCAN relaxed the cells to zero pressure, though a cube keeps a shear stress of about 1 GPa, and aged them: it put a vacancy (neutral, and +2) or a proton at each O, or a hydride beside each metal atom, relaxed, undid that and relaxed again, and kept any form that was over 0.04 eV lower with no O–O or metal–metal bond. A wider search can still find lower ones. A sputtered or ALD film isn't made so, and its structure may differ.", "known_errors": "At three sites in r²SCAN with a whole hole, a 3×3×3 mesh in place of the four k-points changed the cross-section by 1% on average, and moved the edge and peaks by at most 0.1 eV, though a faint peak can come or go. No larger cell was tried, and no second code has repeated a spectrum.", "lab_check": "Six measured peaks of crystalline β-Ga₂O₃, In₂O₃ and Mg(OH)₂ were compared with our nearest ones. On the scale that we had fixed beforehand, from the highest peaks of ZnO and MgO, r²SCAN's with a whole hole were 1.0 eV off on average, or 30% of the peaks' spacing, which misses our bar of 15%. That matched different peaks of MgO, so after seeing the spectra we set the scale here on ZnO alone. On it the miss is 0.5 eV (15%) with a whole hole in either functional, which is no fresh test. Half a hole does as well on the oxides, but gives no separate first peak in the hydroxide. The heights weren't checked, and we found no measured spectrum of a film like these or of a defect.", "series": "O K edges: oxygen vacancies in amorphous In–Ga oxide (In:Ga = 2:1)", "cell": {"name": "cell 2, site 104", "atoms_with_no_defect": "In48 Ga24 O108", "side_Å": 13.15, "film's_density_g/cm³": 6.44}, "charge": "0", "metals_about_the_vacant_site_in_the_perfect_film": "InGa2", "atoms_within_4_Å_of_the_defect_or_described_below,_by_their_numbers_in_this_cell,_xyz_in_Å": "the vacant site: 0.00 0.00 0.00; Ga 49: 1.48 1.14 -0.76; In 37: 1.45 -1.46 0.55; Ga 54: -1.16 1.23 1.55; In 13: -0.98 -1.89 -1.21; O 88: -0.17 2.43 0.50; O 147: 0.29 1.57 -2.19; O 157: -0.47 -2.55 0.81; O 141: 0.56 0.78 2.58; O 118: 1.13 -2.17 -1.47; O 94: -1.93 -0.27 2.37; O 110: -2.76 -1.31 -0.43; O 93: -2.69 1.75 0.37; In 9: -1.40 2.65 -1.25; O 86: -0.68 -1.06 -3.18; O 158: 2.78 0.33 -1.96; O 155: 2.66 2.33 0.02; In 19: 2.32 1.92 1.97; In 25: 1.21 -0.16 -3.40; In 39: 0.21 -0.98 3.58; O 115: -2.61 1.08 -2.44; O 75: 1.85 -2.11 2.66; In 47: -3.89 0.38 -0.84", "O": "atom 88", "is": "the most changed O within 4 Å", "neighbours_(and_how_many_O_each_metal_has)": "Ga at 1.88 Å (5 O), Ga at 2.04 Å (5 O), In at 2.15 Å (6 O)", "from_the_defect_Å": 2.49, "in_the_perfect_film": "Ga at 1.95 Å (6 O), Ga at 1.96 Å (5 O), In at 2.14 Å (6 O), Ga at 2.27 Å (5 O)", "moved_from_there_Å": 0.12, "initial-state_shift_in_r²SCAN_eV": 0.32, "of_which_the_change_from_the_perfect_film_eV": 0.45, "absorption_in_the_perfect_film": {"cross-section_in_Mb_at_every_0.5_eV_from_528_eV": {"r²SCAN, whole hole": "0.00 0.00 0.00 0.00 0.00 0.02 0.05 0.13 0.27 0.46 0.62 0.70 0.78 0.92 0.98 0.75 0.56 0.54 0.57 0.60 0.65 0.68 0.75 0.78 0.84 0.92 0.90 0.81 0.73 0.62 0.52 0.46 0.42 0.38 0.31 0.28 0.29 0.29 0.29 0.27 0.25", "r²SCAN, half a hole": "0.00 0.00 0.00 0.00 0.02 0.04 0.09 0.16 0.31 0.53 0.68 0.64 0.65 0.90 1.04 0.82 0.62 0.61 0.64 0.68 0.70 0.74 0.80 0.86 0.99 1.11 1.10 1.03 0.97 0.88 0.73 0.63 0.58 0.47 0.39 0.38 0.37 0.36 0.34 0.30 0.28", "LAK, whole hole": "0.00 0.00 0.00 0.00 0.00 0.02 0.06 0.14 0.28 0.46 0.60 0.66 0.76 0.90 0.94 0.72 0.54 0.52 0.55 0.58 0.61 0.65 0.71 0.74 0.79 0.87 0.85 0.78 0.71 0.62 0.54 0.48 0.44 0.38 0.31 0.28 0.28 0.29 0.29 0.27 0.25"}, "peaks_in_eV_(and_Mb)": {"r²SCAN, whole hole": "534.8 (0.99), 540.6 (0.93)", "r²SCAN, half a hole": "533.1 (0.68), 534.9 (1.04), 540.7 (1.12)", "LAK, whole hole": "534.8 (0.96), 540.7 (0.88)"}, "edge_eV": {"r²SCAN, whole hole": 531.93, "r²SCAN, half a hole": 531.84, "LAK, whole hole": 531.9}, "mean_energy_eV": {"r²SCAN, whole hole": 538.91, "r²SCAN, half a hole": 539.23, "LAK, whole hole": 538.93}}, "absorption_with_the_defect": {"cross-section_in_Mb_at_every_0.5_eV_from_528_eV": {"r²SCAN, whole hole": "0.00 0.00 0.00 0.00 0.00 0.03 0.09 0.21 0.38 0.64 0.97 1.11 0.93 0.66 0.49 0.44 0.50 0.52 0.52 0.60 0.68 0.72 0.75 0.72 0.71 0.82 0.85 0.73 0.66 0.63 0.56 0.46 0.41 0.39 0.32 0.28 0.29 0.30 0.29 0.30 0.30", "r²SCAN, half a hole": "0.00 0.00 0.00 0.00 0.02 0.07 0.15 0.26 0.42 0.66 1.01 1.14 0.99 0.76 0.60 0.58 0.57 0.52 0.56 0.66 0.74 0.79 0.80 0.78 0.90 1.05 0.99 0.87 0.82 0.82 0.76 0.65 0.58 0.47 0.37 0.34 0.35 0.35 0.36 0.35 0.33", "LAK, whole hole": "0.00 0.00 0.00 0.00 0.00 0.03 0.10 0.23 0.40 0.64 0.95 1.07 0.88 0.61 0.46 0.43 0.48 0.50 0.50 0.58 0.65 0.69 0.71 0.68 0.66 0.77 0.82 0.72 0.64 0.61 0.56 0.47 0.42 0.39 0.32 0.28 0.28 0.29 0.29 0.30 0.29"}, "peaks_in_eV_(and_Mb)": {"r²SCAN, whole hole": "533.4 (1.11), 539.0 (0.75), 540.8 (0.86)", "r²SCAN, half a hole": "533.4 (1.14), 540.6 (1.05)", "LAK, whole hole": "533.4 (1.07), 539.0 (0.71), 540.8 (0.83)"}, "edge_eV": {"r²SCAN, whole hole": 531.64, "r²SCAN, half a hole": 531.45, "LAK, whole hole": 531.58}, "mean_energy_eV": {"r²SCAN, whole hole": 538.72, "r²SCAN, half a hole": 538.92, "LAK, whole hole": 538.73}}, "change_from_the_perfect_film_eV": {"edge": {"r²SCAN, whole hole": -0.29, "r²SCAN, half a hole": -0.39, "LAK, whole hole": -0.32}, "mean energy": {"r²SCAN, whole hole": -0.19, "r²SCAN, half a hole": -0.31, "LAK, whole hole": -0.2}}, "run_times": ["r²SCAN ground state, with core levels and field gradients, in VASP, 2 runs (179 to 180 atoms): 943 to 1,373 s each on 16 vCPUs (AMD EPYC, Intel Xeon).", "r²SCAN single point with a core hole, and its absorption at that density, in VASP, 2 runs (179 to 180 atoms): 2,518 to 2,916 s each on 16 vCPUs (AMD EPYC, Intel Xeon).", "r²SCAN single point with half a core hole, and its absorption at that density, in VASP, 2 runs (179 to 180 atoms): 2,113 to 2,429 s each on 16 vCPUs (Intel Xeon).", "LAK single point with a core hole, and its absorption at that density, in VASP, 2 runs (179 to 180 atoms): 2,353 to 2,434 s each on 16 vCPUs (Intel Xeon).", "LAK ground state, with core levels and field gradients, in VASP, 2 runs (179 to 180 atoms): 525 to 890 s each on 16 vCPUs (AMD EPYC, Intel Xeon)."]}